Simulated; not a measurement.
{"formula": "K3(CO3)2", "space_group": "Pnnm", "property": "magnetic moments under pressure", "method": {"name": "r²SCAN, from cells of slightly less and more volume with the shape and atoms relaxed, at 0 K", "program": "dft", "known_error": "In our tests of r²SCAN on three strongly magnetic metals, the net moment's fall with pressure was within 12% of the measured one in two of them, but three times too small in YFe₂, and in 29 crystals whose d ln m/d ln V was 1 or more, another meta-GGA found no magnetic order in half, and typically differed by a factor of two in the rest."}, "notes": ["The remaining notes are on the crystal's structure and ground state.", "r²SCAN can give a metal moments that are too large, or that the real one lacks, and can choose the wrong order."], "caution": "The crystal's structure or ground state is in some doubt; see the notes after the results.", "structure": {"cell": {"a": 5.26, "b": 7.079, "c": 10.012}, "sites": [["K", "2a", 0, 0, 0], ["K", "4f", 0, 0.5, 0.187], ["C", "4g", 0.4787, 0.2632, 0], ["O", "4g", 0.2864, 0.6914, 0], ["O", "8h", 0.1392, 0.7379, 0.3894]], "relaxed_in": "r²SCAN", "starting_structure": "a calculated one from the Alexandria database"}, "values": {"log_moment_slope_with_log_volume": 0.05, "hydrostatic_bulk_modulus_GPa": 26.4}, "ground_state": {"method": "r²SCAN", "program": "dft", "energy_above_hull_meV_per_atom": 47, "magnetic_order": "ferromagnetic", "kind_of_order_is_decided_in_this_method": false}, "notes_on_the_results": {"notes": ["With 2% less and more volume (steps of 0.02 in ln V), and the shape and atoms relaxed, in the same magnetic order, the pressure changes by +0.56 and −0.50 GPa, which is a bulk modulus of 26.4 GPa. Each 1% of volume changes a by 0.16%, b by 0.39% and c by 0.46%.", "The integral of the spin density's size, which is 0.11 μB per atom, changes by −0.11% when squeezed and by +0.11% when stretched, so d ln m/d ln V is 0.05. The net moment doesn't change.", "The remaining notes are on the crystal's structure and ground state.", "The magnetic order is undecided, since a rougher run with opposed spins, which are slight within the atomic spheres, ended near or below parallel spins and wasn't followed up.", "The ground state's Fermi level lies about 0.1 eV above a gap of about 0.6 eV, with 2 electrons between them for every 22 atoms, and less than 0.1 eV below a gap of about 4.6 eV, with 2 holes between them for every 22 atoms. The crystal's carriers and moments are those of holes in its anions' p bands. A functional without exact exchange spreads such holes too far, and so can a hybrid on the same symmetric structure. A real crystal would probably trap them, on single anions or in bonds between two, and not be a magnetic metal."]}, "run_times": {"this_property": ["r²SCAN relaxation in a fixed cell, 6 runs (22 atoms, 240 k-points, spin-polarised): from 18 s (1 step) to 1.8 min (4 steps) on 16 vCPUs, summing to 5.6 min."]}}